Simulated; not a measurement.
{"material": "amorphous SiO₂/largely crystalline HfO₂ with an oxide layer of 75% Dy and 25% Ce", "family": "dipole layers between amorphous silica and largely crystalline hafnia", "design": {"dopant": "Ce", "codopant": "Dy", "share": 75}, "added_cations_1e14_per_cm2": {"Ce": 1.81, "Dy": 5.44}, "method": "Learned potentials made this structure. NEP89 quenched the two films, and PET-MAD relaxed them, and then, with every mass set to 25 u, melted the middle of the stack at 5000 K, held it at 3200 K for 4.5 ps, cooled it to 1400 K in 9 ps and then to 100 K, and relaxed it. r²SCAN in our DFT code at 500 eV (PAW, Γ point, dipole correction) then relaxed it for up to 12 steps, towards 0.12 eV/Å. Atoms tagged 0 stayed where the potentials put them, and those tagged 2 moved as one body. The undoped stacks' and crystalline oxides' values were calculated beforehand in our DFT code, with the same PAW files. A threshold shift is the vacuum step of a blank, which is the same stack with a layer of HfO₂, less this stack's. The learned potential is poor for open 4f shells, so it melted Y in place of Dy, and only the DFT relaxation tells the two apart. There Dy is trivalent, with its 4f electrons held in the core, so their levels are left out of the gap.", "check_against_measurements": "This method missed its check: for six elements, differences between mean shifts were 0.32 V off, where 0.25 was allowed and predicting no change gives 0.44. That supports a large change's direction, and not its size. The other quantities are unchecked. No measured shift was compared for Ce. Measured with Dy alone, in other stacks: about −0.25 V from a 1 nm cap, of which an unknown share reached the interface (Van Elshocht et al., Journal of Vacuum Science and Technology B 27, 209, 2009).", "limits": "There is no silicon channel, gate metal or fixed charge, and the layer was put at the interface by hand. The potentials have no explicit long-range electrostatics. PET-MAD's energies favour large dipoles more than r²SCAN's do, so it probably exaggerates differences between layers. The slab's free faces can set its gap. The melt's height is fixed by an assumed volume for each oxide, which the added thickness mostly repeats.", "note": "This is one small glass. Its step scatters from glass to glass by 0.6 to 1.2 V, depending on the layer, so only the mean of many is a prediction. A state's shares are as our DFT code divides it among the atoms, and another division would give other shares.", "caution": "Some of these results are doubtful; see the notes after them.", "zero_of_the_shifts": "The blank only adds HfO₂ to HfO₂, which should shift nothing, yet its vacuum step lies 0.26 ± 0.05 V from that of the stack with no layer, for an unknown cause. So the zero of these shifts is unsure by about that much, and those from the blank were mostly more negative than the measured ones.", "threshold_shift_of_all_cells_V": {"mean": -0.515, "standard_error": 0.065, "cells": 123, "mean_from_the_stack_with_no_layer": -0.246}, "r2SCAN": {"vacuum_step_hafnia_less_silica_eV": -1.03, "slab_gap_eV": 1.618, "highest_filled_state_shares": {"O": 0.93, "Si": 0.0, "Hf": 0.04, "Ce": 0.02, "Dy": 0.01}, "lowest_empty_state_shares": {"O": 0.03, "Si": 0.0, "Hf": 0.0, "Ce": 0.96, "Dy": 0.0}, "threshold_shift_V": 0.483, "largest_force_left_eV_per_angstrom": 0.213, "dopants": {"Ce": {"effective_coordination_number": 5.82, "oxygen_bond_angstrom": 2.293, "share_of_its_oxygens_on_Si": 0.33, "share_of_its_oxygens_on_Hf": 0.75}, "Dy": {"effective_coordination_number": 5.17, "oxygen_bond_angstrom": 2.267, "share_of_its_oxygens_on_Si": 0.58, "share_of_its_oxygens_on_Hf": 0.42}}, "Si_O_Si_bridges": 39, "oxygens_on_one_Si": 18, "O_O_bonds": 0}, "structure_from_the_learned_potentials": {"cell_angstrom": [10.5, 10.5, 29.0], "elements": "O O Si Si O O O O O Si O O O Si Si Si O O Si O Si O O Si O Si O Si O O O O O O O Si Si O Si O Si Si Si O O O Si Si O Si O O O O Si O O Si O O O O O O Si O O O O O Si O Hf O O O O Hf Hf Hf O O O O O Hf O Hf O Hf O O O O Hf Hf O O Hf O O O Hf Hf Hf O O O O Hf O O Hf O O Hf Hf O O O O O O O O Hf O Hf O O O O Hf O O O Hf Hf O Hf O O Hf O O O Ce O O Ce O O O Dy O O Dy Dy O O O Dy Dy O Dy", "tags": "010111000101001111101011001110110110000000100001010000011011101101010011221212221111212121112222121211121222112221121122122111121112122122211212111111111111111111111", "positions_angstrom": [[4.548, 9.423, 6.168], [9.909, 3.737, 9.058], [1.286, 8.733, 8.777], [1.468, 1.01, 9.775], [9.358, 10.403, 15.757], [4.884, 3.508, 10.135], [8.358, 1.677, 8.339], [8.595, 7.397, 7.632], [8.01, 4.345, 7.444], [4.214, 6.595, 10.182], [7.079, 8.586, 5.679], [0.502, 1.684, 10.874], [4.397, 6.359, 8.555], [4.321, 5.8, 7.059], [3.345, 2.633, 12.978], [4.737, 1.74, 17.013], [8.918, 8.57, 10.094], [3.104, 1.184, 10.264], [9.612, 4.503, 10.434], [0.946, 1.65, 8.321], [9.324, 7.3, 9.139], [2.76, 8.645, 8.09], [6.812, 9.134, 11.614], [3.172, 5.407, 14.149], [8.089, 6.135, 5.453], [7.242, 4.876, 6.099], [9.1, 8.783, 12.802], [4.388, 2.106, 9.631], [4.675, 1.905, 12.374], [6.336, 0.711, 5.197], [4.182, 8.159, 10.579], [2.815, 5.766, 10.435], [6.229, 2.314, 7.236], [7.043, 6.906, 15.155], [2.152, 5.755, 12.948], [0.662, 1.818, 6.71], [0.393, 9.435, 6.103], [3.767, 2.085, 8.17], [6.037, 2.273, 5.638], [2.039, 2.406, 6.134], [8.977, 3.139, 7.908], [6.831, 1.205, 8.237], [9.643, 1.812, 11.778], [0.237, 0.528, 5.804], [6.647, 10.227, 7.616], [4.456, 2.57, 5.498], [3.451, 2.866, 6.753], [8.415, 9.383, 11.459], [1.895, 8.942, 5.661], [2.001, 4.951, 11.549], [9.952, 2.892, 6.625], [6.951, 3.549, 5.127], [3.434, 4.455, 7.035], [9.718, 8.455, 5.51], [8.378, 7.651, 6.045], [5.794, 1.139, 9.577], [2.493, 3.419, 11.798], [3.227, 8.516, 6.516], [8.706, 0.515, 11.359], [0.437, 4.918, 11.206], [6.226, 2.095, 17.773], [3.613, 6.975, 6.188], [6.584, 4.442, 15.842], [5.328, 5.983, 11.268], [6.135, 9.835, 6.118], [8.895, 5.922, 9.971], [0.512, 7.299, 8.954], [2.47, 1.759, 13.967], [0.296, 9.447, 7.716], [5.799, 5.492, 6.493], [7.534, 5.346, 14.849], [1.352, 9.872, 9.938], [1.52, 0.216, 22.343], [5.354, 8.97, 21.864], [1.224, 8.892, 18.206], [0.151, 0.22, 23.816], [4.138, 7.111, 19.962], [9.357, 1.965, 23.444], [1.519, 7.216, 22.342], [9.357, 8.964, 23.446], [3.991, 3.586, 19.622], [0.872, 3.493, 16.429], [3.577, 9.278, 19.111], [2.088, 0.45, 16.479], [5.4, 7.219, 23.822], [10.051, 8.954, 14.578], [8.211, 0.215, 23.872], [7.898, 7.209, 18.606], [2.631, 1.966, 22.06], [10.479, 5.489, 19.726], [1.3, 3.923, 20.137], [9.244, 5.721, 17.855], [0.152, 7.218, 23.817], [8.211, 3.716, 23.871], [4.104, 8.964, 23.447], [6.768, 7.216, 22.348], [6.514, 8.713, 18.101], [0.104, 5.472, 21.859], [0.294, 5.485, 16.176], [7.879, 1.966, 22.06], [1.408, 2.041, 18.504], [4.897, 0.602, 15.932], [2.444, 3.823, 18.069], [1.519, 3.716, 22.343], [10.361, 8.95, 19.71], [8.211, 7.215, 23.873], [5.4, 0.218, 23.821], [7.88, 5.467, 22.059], [9.083, 2.074, 17.743], [5.384, 2.087, 19.79], [7.882, 8.965, 22.06], [5.4, 3.718, 23.823], [4.103, 5.465, 23.449], [4.012, 4.005, 13.698], [1.318, 7.207, 20.19], [4.104, 1.964, 23.449], [2.265, 0.16, 18.446], [6.62, 7.208, 20.255], [0.105, 8.97, 21.86], [5.353, 5.47, 21.865], [9.113, 8.686, 18.059], [0.151, 3.717, 23.815], [2.959, 3.717, 23.871], [1.232, 0.153, 20.233], [6.473, 5.678, 18.184], [10.284, 2.04, 19.674], [9.263, 7.169, 20.091], [6.769, 0.215, 22.349], [0.044, 7.269, 15.404], [6.531, 3.713, 20.151], [9.251, 3.801, 19.662], [2.959, 0.215, 23.871], [5.382, 8.864, 19.764], [0.104, 1.971, 21.858], [2.633, 8.966, 22.056], [6.26, 0.228, 20.175], [9.356, 5.466, 23.445], [6.768, 3.716, 22.348], [5.353, 1.971, 21.865], [5.111, 5.355, 19.714], [1.244, 9.798, 14.297], [2.958, 7.216, 23.87], [2.708, 7.407, 18.515], [2.632, 5.466, 22.058], [7.144, 5.202, 13.269], [9.988, 1.861, 13.345], [0.658, 1.546, 15.236], [9.272, 0.259, 19.583], [3.612, 7.959, 16.723], [7.921, 3.819, 17.686], [9.03, 4.863, 15.309], [4.642, 9.136, 13.383], [8.851, 3.287, 11.321], [8.101, 0.032, 17.629], [1.278, 5.663, 18.049], [2.343, 5.409, 15.51], [3.393, 9.643, 15.148], [5.825, 3.951, 12.011], [3.83, 3.057, 16.787], [3.786, 5.551, 18.073], [4.427, 6.418, 14.267], [4.774, 10.037, 11.467], [6.012, 7.384, 13.01], [4.091, 1.16, 18.462], [5.089, 6.302, 16.388]]}, "structure_after_r2SCAN": {"cell_angstrom": [10.5, 10.5, 29.0], "elements": "O O Si Si O O O O O Si O O O Si Si Si O O Si O Si O O Si O Si O Si O O O O O O O Si Si O Si O Si Si Si O O O Si Si O Si O O O O Si O O Si O O O O O O Si O O O O O Si O Hf O O O O Hf Hf Hf O O O O O Hf O Hf O Hf O O O O Hf Hf O O Hf O O O Hf Hf Hf O O O O Hf O O Hf O O Hf Hf O O O O O O O O Hf O Hf O O O O Hf O O O Hf Hf O Hf O O Hf O O O Ce O O Ce O O O Dy O O Dy Dy O O O Dy Dy O Dy", "tags": "010111000101001111101011001110110110000000100001010000011011101101010011221212221111212121112222121211121222112221121122122111121112122122211212111111111111111111111", "positions_angstrom": [[4.548, 9.423, 6.168], [9.927, 3.787, 9.029], [1.286, 8.733, 8.777], [1.465, 1.022, 9.764], [9.452, 10.542, 15.487], [4.906, 3.607, 9.994], [8.358, 1.677, 8.339], [8.595, 7.397, 7.632], [8.01, 4.345, 7.444], [4.185, 6.611, 10.148], [7.079, 8.586, 5.679], [0.482, 1.726, 10.829], [4.397, 6.359, 8.555], [4.321, 5.8, 7.059], [3.454, 2.679, 12.8], [4.971, 1.822, 16.593], [8.958, 8.657, 9.965], [3.088, 1.222, 10.243], [9.609, 4.563, 10.399], [0.946, 1.65, 8.321], [9.337, 7.33, 9.105], [2.76, 8.645, 8.09], [6.802, 9.207, 11.346], [3.41, 5.421, 14.054], [8.089, 6.135, 5.453], [7.242, 4.876, 6.099], [9.045, 8.858, 12.625], [4.389, 2.166, 9.631], [4.759, 1.971, 12.113], [6.336, 0.711, 5.197], [4.179, 8.172, 10.525], [2.757, 5.85, 10.423], [6.229, 2.314, 7.236], [7.267, 7.127, 14.785], [2.232, 5.732, 12.969], [0.662, 1.818, 6.71], [0.393, 9.435, 6.103], [3.767, 2.085, 8.17], [6.037, 2.273, 5.638], [2.039, 2.406, 6.134], [8.977, 3.139, 7.908], [6.831, 1.205, 8.237], [9.582, 1.881, 11.649], [0.237, 0.528, 5.804], [6.647, 10.227, 7.616], [4.456, 2.57, 5.498], [3.451, 2.866, 6.753], [8.397, 9.473, 11.28], [1.895, 8.942, 5.661], [1.992, 4.994, 11.539], [9.952, 2.892, 6.625], [6.951, 3.549, 5.127], [3.434, 4.455, 7.035], [9.718, 8.455, 5.51], [8.378, 7.651, 6.045], [5.796, 1.182, 9.564], [2.514, 3.465, 11.693], [3.227, 8.516, 6.516], [8.655, 0.6, 11.2], [0.41, 4.944, 11.243], [6.448, 2.178, 17.361], [3.613, 6.975, 6.188], [6.766, 4.655, 15.518], [5.326, 5.995, 11.173], [6.135, 9.835, 6.118], [8.892, 5.977, 9.956], [0.512, 7.299, 8.954], [2.62, 1.768, 13.783], [0.296, 9.447, 7.716], [5.799, 5.492, 6.493], [7.687, 5.543, 14.503], [1.358, 9.882, 9.932], [1.642, 0.419, 21.947], [5.477, 9.173, 21.468], [1.321, 9.109, 17.865], [0.273, 0.423, 23.42], [4.284, 7.297, 19.553], [9.479, 2.169, 23.048], [1.641, 7.419, 21.946], [9.479, 9.168, 23.05], [4.144, 3.781, 19.088], [0.966, 3.679, 15.982], [3.687, 9.476, 18.777], [2.1, 0.581, 16.153], [5.522, 7.422, 23.426], [10.108, 9.078, 14.314], [8.334, 0.419, 23.476], [8.056, 7.365, 18.258], [2.754, 2.169, 21.664], [10.657, 5.673, 19.356], [1.34, 4.059, 19.854], [9.41, 5.935, 17.442], [0.274, 7.422, 23.421], [8.333, 3.92, 23.474], [4.226, 9.168, 23.051], [6.89, 7.419, 21.952], [6.485, 8.669, 17.603], [0.226, 5.675, 21.463], [0.388, 5.678, 15.861], [8.002, 2.17, 21.664], [1.668, 2.338, 18.064], [5.054, 0.655, 15.542], [2.739, 4.082, 17.328], [1.641, 3.919, 21.947], [10.468, 9.183, 19.336], [8.333, 7.418, 23.477], [5.522, 0.421, 23.425], [8.002, 5.67, 21.663], [9.304, 2.285, 17.227], [5.508, 2.277, 19.394], [8.004, 9.169, 21.664], [5.522, 3.921, 23.426], [4.226, 5.669, 23.052], [4.192, 4.043, 13.481], [1.462, 7.403, 19.809], [4.226, 2.168, 23.053], [2.416, 0.383, 18.088], [6.772, 7.431, 19.874], [0.227, 9.174, 21.464], [5.476, 5.674, 21.469], [9.137, 8.932, 17.758], [0.273, 3.921, 23.419], [3.081, 3.92, 23.474], [1.373, 0.418, 19.836], [6.665, 5.832, 17.841], [10.545, 2.319, 19.259], [9.424, 7.346, 19.718], [6.891, 0.418, 21.953], [0.339, 7.447, 15.088], [6.663, 3.879, 19.736], [9.386, 4.005, 19.191], [3.082, 0.419, 23.475], [5.504, 9.039, 19.355], [0.226, 2.174, 21.462], [2.755, 9.17, 21.66], [6.42, 0.4, 19.722], [9.478, 5.669, 23.049], [6.89, 3.92, 21.952], [5.475, 2.175, 21.468], [5.246, 5.53, 19.303], [1.211, 9.992, 13.9], [3.08, 7.419, 23.474], [2.812, 7.61, 18.144], [2.754, 5.67, 21.662], [7.284, 5.37, 12.943], [9.87, 1.976, 13.214], [0.628, 1.69, 15.019], [9.458, 0.535, 19.167], [3.631, 8.244, 16.344], [8.045, 4.001, 17.295], [9.193, 5.071, 14.916], [4.727, 9.21, 13.173], [8.775, 3.343, 11.208], [8.214, 0.329, 17.322], [1.448, 5.854, 17.699], [2.626, 5.359, 15.451], [3.38, 9.872, 14.76], [5.968, 3.996, 11.826], [4.129, 3.155, 16.256], [4.014, 5.811, 17.622], [4.6, 6.498, 14.106], [4.777, 10.086, 11.272], [6.087, 7.48, 12.723], [4.276, 1.315, 18.032], [5.392, 6.909, 16.164]]}, "notes_on_the_results": {"known_limit": "Where our DFT code holds a lanthanide's 4f shell in the core, it uses pslibrary's PAW files with an added f projector. That projector was set by agreement with VASP, so a repeat in VASP isn't wholly independent. "}, "run_times": ["melt and quench of 2 cells with the learned potential PET-MAD, 64 runs (165 atoms): 2,135 to 6,013 s each on 4 vCPUs (AMD EPYC, Intel Xeon).", "r²SCAN relaxation in our DFT code, 128 runs (165 atoms): 300 to 4,334 s each on 16 vCPUs (AMD EPYC, Intel Xeon).", "HSE06 single point in our DFT code, 4 runs (165 atoms): 596 to 1,143 s each on 16 vCPUs (AMD EPYC, Intel Xeon)."]}